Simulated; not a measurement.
{"formula": "TlAgGeBr4", "space_group": "P2_1/m", "property": "Bader charges", "method": {"name": "r²SCAN+rVV10, with Bader's analysis of the density", "program": "our DFT code", "known_error": "In our tests on over 100 crystals, our DFT code's and VASP's mean charges of an element differed by 0.01 e in the median, and by about 0.3 e at most, in perchlorates, where our DFT code's match a calculation with all the electrons."}, "notes": ["Sites are numbered by element in the order of the structure's list, and are given only where an element's atoms differ by 0.05 e or more.", "A Bader charge is not an oxidation state: in a salt it's usually smaller, and in an alloy it also counts how the atoms share the space.", "Our own script averages the atoms' charges, and gives any maximum of the density on a bond between two like atoms of a non-metal or metalloid to those atoms.", "The values leave out spin–orbit coupling.", "The remaining notes are on the crystal's structure and ground state.", "r²SCAN+rVV10 puts Cu's and Ag's filled d levels too high, so such a compound's gap is typically 1 to 2 eV too narrow, and can close."], "caution": "The crystal's structure or ground state is in some doubt; see the notes after the results.", "structure": {"cell": {"a": 6.487, "b": 7.122, "c": 9.043, "beta": 92.59}, "sites": [["Tl", "2e", 0.2837, 0.25, 0.455], ["Ag", "2e", 0.0526, 0.25, 0.8156], ["Ge", "2e", 0.6985, 0.25, 0.0384], ["Br", "2e", 0.0873, 0.25, 0.1121], ["Br", "2e", 0.8244, 0.25, 0.5777], ["Br", "4f", 0.3956, 0.4997, 0.7835]], "relaxed_in": "r²SCAN+rVV10", "starting_structure": "a calculated one from the Alexandria database"}, "values": {"mean_charges_e": {"Tl": 0.72, "Ag": 0.47, "Ge": 0.97, "Br": -0.54}, "charges_of_unlike_sites_e": {"Br1": -0.52, "Br2": -0.58, "Br3": -0.53}, "mean_basin_volumes_Å3": {"Tl": 31.4, "Ag": 21.7, "Ge": 20.3, "Br": 33.8}}, "ground_state": {"method": "r²SCAN+rVV10", "program": "our DFT code", "energy_above_hull_meV_per_atom": 47, "magnetic_order": "none"}, "notes_on_the_results": {"notes": ["The remaining notes are on the crystal's structure and ground state.", "The crystal's strongest bonds, judged by their lengths, formed layers before its relaxation, and now form a three-dimensional network."]}, "run_times": {"this_property": ["Our DFT code, r²SCAN+rVV10 single point with Bader charges (14 atoms, 96 k-points): 17 s on 16 vCPUs (Intel Xeon)."]}}